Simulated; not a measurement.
{"formula": "MnGe", "space_group": "P2_13", "property": "surface energy and work function", "of": {"face": "(1 1 1)", "terminations": ["half a plane of Ge, with 3 Mn at 0.91 Å beneath it as cut", "half a plane of Ge, with Mn at 0.33 Å beneath it as cut"]}, "method": {"name": "r²SCAN on a slab", "program": "dft", "known_error": "In our r²SCAN tests on four faces of Fe and Ni, work functions were 0.25 to 1.0 eV too low, and Fe's mean surface energy matched measurement; other magnets' are untested."}, "notes": ["The slab was started in the crystal's magnetic order, and no other was tried at the face.", "The surface stress is rough: in our test on one face of a metal, it went from 0.8 to 1.9 N/m with the mesh and the thickness.", "The moments are sizes, for each element's outermost atoms, however deep those lie. Each is within a sphere whose radius is about 0.4 of its atom's shortest bond, so a change in that bond at the face changes the value by that alone.", "The cut leaves half of one plane on each side, and a face that ends in a whole plane can have very different values.", "The cut breaks 30.8 Mn–Ge (2.49 to 2.72 Å) and 14.8 Mn–Mn (2.93 to 3.07 Å) bonds per nm², for the two new faces together.", "The slab's two sides differ, so its energy and stress are their means, and any pair of numbers is in the order of the terminations.", "The slab is bare and stoichiometric. A learned potential (PET-OMat) chose its cut and starting positions, from which r²SCAN relaxed it, with its middle held. A reconstruction may have been missed, and no other thickness was tried.", "The remaining notes are on the crystal's structure and ground state.", "A real form can lie above another if it is made at high pressure or temperature. DFT can also misrank two forms, as r²SCAN puts rutile above anatase, and hcp Co above bcc.", "A non-collinear magnetic order, of which none was calculated, may be lower.", "r²SCAN can give a metal moments that are too large, or that the real one lacks, and can choose the wrong order.", "r²SCAN's large moments on Mn made several metals' volumes over 5% too large in our tests."], "caution": "The crystal's structure or ground state is in some doubt; see the notes after the results.", "values": {"mean_surface_energy_J_per_m2": 1.17, "work_function_eV": [4.18, 4.33], "mean_tensile_surface_stress_averaged_over_directions_N_per_m": 0.6, "outer_atoms_move_out_from_slab_middle_A": [{"Ge": 0.03}, {"Ge": 0.19}], "moment_within_spheres_of_topmost_atoms_μB": [{"Mn": 3.63}, {"Mn": 3.69}], "their_moment_within_spheres_in_the_crystal_μB": [{"Mn": 3.08}, {"Mn": 3.19}]}, "structure": {"cell": {"a": 4.855}, "sites": [["Mn", "4a", 0.3619, 0.3619, 0.3619], ["Ge", "4a", 0.6558, 0.6558, 0.6558]], "relaxed_in": "r²SCAN", "starting_structure": "a calculated one from the Materials Project", "slab": {"atoms": 64, "thickness_A": 11.3, "surface_cell": {"a": 6.83, "b": 11.9, "gamma": 90.0}}}, "ground_state": {"method": "r²SCAN", "program": "dft", "energy_above_hull_meV_per_atom": 88, "magnetic_order": "antiferromagnetic"}, "notes_on_the_results": {"notes": ["Another cut of this face gives 1.15 J/m², as the mean of its two sides.", "The remaining notes are on the crystal's structure and ground state.", "Another structure of this formula, one built by analogy with a form of NiGe, in space group P6_3/mmc, lies 57 meV per atom below the crystal.", "In its magnetic order, a distortion strains the crystal by up to 1.0% and shifts atoms by up to 0.04 Å, which is averaged out in the structure that is given."]}, "run_times": {"this_property": ["The learned potential PET-OMat, first guess at the structure, which DFT may not use (16 atoms): 7 s on 4 vCPUs (AMD EPYC).", "The learned potential PET-OMat, screening and relaxations of candidate slabs, 3 runs (at most 96 atoms): from 83 s to 2.6 min (both of those: 1 face) on 16 vCPUs (AMD EPYC), summing to 6.7 min.", "r²SCAN relaxation in a fixed cell, 3 runs (spin-polarised, cell with vacuum): from 30 min (32 atoms, 48 k-points, 5 steps) to 5.2 h (64 atoms, 24 k-points, 7 steps) on 16 vCPUs (AMD EPYC), summing to 7.5 h.", "r²SCAN relaxation in a fixed cell (64 atoms, 24 k-points, spin-polarised, cell with vacuum, 15 steps): 93 min on 32 vCPUs (AMD EPYC).", "r²SCAN single point, 4 runs (spin-polarised): from 2.5 min (16 atoms, 960 k-points) to 13 min (32 atoms, 96 k-points, cell with vacuum) on 16 vCPUs (AMD EPYC), summing to 31 min.", "r²SCAN single point, 3 runs (spin-polarised, cell with vacuum): from 8.3 min (48 atoms, 64 k-points) to 23 min (64 atoms, 40 k-points) on 32 vCPUs (AMD EPYC), summing to 50 min.", "Together these used 207 vCPU-hours.", "These runs were for 4 cuts of its faces together."]}}